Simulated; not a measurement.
{"material": "amorphous B₀.₉Si₀.₁O₁.₅₅ on GaN", "family": "amorphous insulators on GaN and silicon carbide", "design": {"channel": "GaN", "host": "B", "guest": "Si", "share": 0.1, "nitrogen": 0}, "what": "band alignment of amorphous B₀.₉Si₀.₁O₁.₅₅ on GaN(0001)", "method": "The line-up is the mean of 10 stacks in r²SCAN, and the insulator's edges are the median of 6 vibrating cells in dielectric-dependent PBE0. All were quenched with the learned potential PET-MAD. The channel's edges are HSE06's, with spin–orbit coupling. The code is our DFT code, but for the channel's lattice and spin–orbit shift and the permittivity, which are VASP's. The interfaces are abrupt, with no interlayer. A stack has a gap if r²SCAN gives it over 0.3 eV at its one k-point. The others are averaged in, and the barriers are unsound if they are the majority. The optical permittivity is from r²SCAN in VASP.", "check_against_measurements": {"summary": "Barriers for holes were compared with 18 photoemission values from three groups, mostly of simple oxides on GaN. A change of insulator within one group's values was 0.63 eV off, against 1.03 eV for predicting no change, but among the metal oxides alone it was hardly better than predicting no change. Barriers for electrons failed the same check (1.6 eV off, no better than no change), and oxynitrides, the interface's own dipole and the other properties are unchecked.", "properties": {"barrier for holes": {"bar": "missed, with an error in a change of 0.63 eV, where 0.5 was allowed and predicting no change gives 1.03", "least_change_taken_as_resolved": "0.65 eV"}}, "failed": {"barrier for electrons": "an error in a change of 1.63 eV, against a bar of 0.50 and 1.60 for predicting no change"}}, "known_limit": "Against 12 measured cases on GaN and SiC, ten of this method's conduction edges were within about 0.8 eV, as often high as low. MgO's was about 3 eV too low, and that of an oxide of Al and Ti 1.5 eV too high. So a change in the barrier for electrons between insulators was no better than predicting none.", "caveats": ["By our own rule, a cell is partly crystallised if its cations' strongest Bragg peak is over half a perfect crystal's. Glassy ones have 0.15 to 0.4 of it, and some lie between.", "The hybrid's gaps of these glasses can miss those of real films by about 2 eV either way. Silica's is 9.9 eV against a measured 8.9 (Afanas'ev and Stesmans, 2000), and MgO's barriers on GaN are 2.3 eV for holes and 0.1 for electrons, against a measured 1.2 and 2.8 (Supardan and colleagues, 2019)."], "percent_of_stacks_with_a_gap": 100.0, "channel_gap_ev": 3.154, "values": {"electron_barrier_ev": 4.462, "hole_barrier_ev": 3.035, "insulator_gap_ev": 10.652, "density_g_cm3": 1.567, "optical_permittivity": 1.916}, "standard_errors_of_sampling": {"electron_barrier_ev": 0.119, "hole_barrier_ev": 0.119, "insulator_gap_ev": 0.059, "density_g_cm3": 0.013, "optical_permittivity": 0.009}, "partly_crystallised_but_counted_with_the_rest": {"stacks": "0 of 10", "cells_of_the_glass": "0 of 6"}, "definitions": "The barrier for holes is the channel's valence edge less the insulator's, and that for electrons is the insulator's conduction edge less the channel's. By our own rule, the glass's valence edge passes over one filled level for every 20 anions, which in oxides usually puts it 0.2 to 0.7 eV under the highest, and with nitrogen can put it further. Its conduction edge passes over up to as many empty levels that are spread over fewer than ten atoms.", "run_times": ["r²SCAN and HSE06 on the channel's crystal in our DFT code (4 atoms): 11 s on 16 vCPUs (Intel Xeon).", "melt, quench and vibrations of the glass with PET-MAD, 6 runs (130 atoms): 2,673 to 3,858 s each on 4 vCPUs (AMD EPYC).", "r²SCAN relaxation of the glass in our DFT code, 6 runs (130 atoms): 301 to 851 s each on 16 vCPUs (AMD EPYC).", "levels of the glass in our DFT code, once with HSE06 and twice with dielectric-dependent PBE0, 6 runs (130 atoms): 257 to 444 s each on 16 vCPUs (AMD EPYC).", "melt and quench of the insulator on the channel with PET-MAD, 10 runs (312 atoms): 668 to 2,491 s each on 16 vCPUs (AMD EPYC, Intel Xeon).", "r²SCAN relaxation of the stack in our DFT code, 10 runs (402 atoms): 448 to 689 s each on 16 vCPUs (AMD EPYC, Intel Xeon)."]}